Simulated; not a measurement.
{"molecule": "HfF4(NHMe2)", "what": "The cross section and rate for the ionisation of (dimethylamine)tetrafluorohafnium by electrons, with its polarisability, in the gas", "formula": "C2H7F4HfN", "ligands": {"NHMe2": "dimethylamine"}, "about": "Each species is calculated as one molecule in vacuum, in its lowest form found. Molecules are chosen to fill series, and some have never been made.", "series": ["The ions of MF4(NHMe2), in the gas", "The ions of Hf(NHMe2)X4, in the gas", "The ions of HfF4L (L neutral), in the gas"], "method": {"structure": "The lowest form found of the neutral, a singlet, from starts that the learned potential OrbMol-v2 proposed. It was relaxed in ωB97X-D3(BJ), in PySCF.", "cross_section": "The binary-encounter-Bethe (BEB) model of Kim and Rudd (Phys. Rev. A 50, 3954), a formula with no fitted constant, on the binding and kinetic energies of Hartree–Fock orbitals from PySCF 2.15.1. Those are in def2-TZVP. The level with the largest share (99%) of the orbital that ωB97X-D3(BJ)'s ion lacks is moved to ωB97M-V's vertical ionisation energy, as is any that lies above that, and the others keep Hartree–Fock's energies, which are often too deep. The rates depend strongly on those levels, so they're rougher than the peak. It's the total over all the ions that a collision gives, but leaves out excitation followed by autoionisation. Orbitals of like energies are listed together. Atoms beyond Ne have that basis uncontracted, and SBKJC core potentials, after Huo and Kim (Chem. Phys. Lett. 319, 576). Ionisation from those cores is left out.", "on_G₀W₀'s_levels": "The same sum, on ωB97X-D3(BJ)'s orbitals in that basis, with their binding energies from PySCF's G₀W₀ (density-fitted, by analytic continuation), and with no level moved. Each estimates a band of the photoelectron spectrum, without spin–orbit coupling, though beyond about 20 eV a real band often breaks up into satellites. Levels that DFT puts deeper than 40 eV only keep DFT's energies, and are marked so. A level's make-up is Löwdin's, in the free atoms' orbitals.", "dipole_and_polarisability": "ωB97M-V without its VV10 term, in PySCF, with all electrons in x2c-TZVPPall and diffuse functions. The polarisability is the electronic part alone, from the dipole in small static fields."}, "checks_against_measurements": ["On 1 measured peak cross section of a transition metal's compound, BEB on Hartree–Fock's levels is off by 0.30 Å² (2.0%), but that is too few to judge. BEB on G₀W₀'s levels is off by 9.7%.", "The rates, and the cross sections away from the peak, aren't checked.", "On 23 measured first photoelectron bands of transition metals' compounds (mostly closed shells), G₀W₀ is off by a mean of 0.25 eV (2.6%) and at most 0.7 eV, which passes the limit of 5% that was set beforehand. Their deeper levels aren't checked.", "On 16 measured polarisabilities (of hydrides, halides, three metallocenes and OsO4), ωB97M-V is off by a mean of 0.31 Å³ (3.6%), which passes the limit of 6% that was set beforehand, as do its trends. It had no case like this one, so this counts as unchecked."], "vertical_ionisation_energy_eV": {"ωB97M-V": 11.35, "PBE0-D3(BJ)": 11.07, "r²SCAN-D4": 10.75, "B2GP-PLYP-D3(BJ)": 11.38}, "Hartree–Fock_orbitals_[binding_eV,kinetic_eV,electrons]": [[12.9, 44.1, 2, "moved to the ionisation energy"], [15.1, 35.1, 4], [15.9, 32.8, 2], [16.2, 82.4, 4], [16.7, 79.4, 8], [17.1, 60.8, 2], [17.3, 76.1, 4], [17.9, 64.7, 4], [18.0, 79.1, 4], [18.7, 37.8, 2], [19.7, 33.4, 2], [24.8, 37.7, 2], [27.0, 37.2, 2], [34.5, 47.4, 2], [40.5, 101.2, 6], [41.8, 104.9, 2], [47.2, 49.2, 6], [83.0, 33.2, 2], [307.1, 435.9, 4], [425.3, 601.9, 2], [714.4, 1013.4, 8]], "BEB_cross_section_Å²": {"12 eV": 0.0514, "15 eV": 0.298, "20 eV": 2.13, "30 eV": 6.62, "50 eV": 11.3, "70 eV": 13.2, "100 eV": 13.8, "200 eV": 12.3, "500 eV": 7.86, "1000 eV": 4.95}, "its_peak": {"eV": 102, "Å²": 13.8}, "BEB_rate_coefficient_for_Maxwellian_electrons_m³_per_s": {"kT = 2 eV": {"value": 6.3e-17, "with_the_methods'_highest_and_lowest_ionisation_energies": [6.2e-17, 8.1e-17]}, "kT = 3 eV": {"value": 8.1e-16, "with_the_methods'_highest_and_lowest_ionisation_energies": [8.1e-16, 9.3e-16]}, "kT = 5 eV": {"value": 8.3e-15, "with_the_methods'_highest_and_lowest_ionisation_energies": [8.2e-15, 8.8e-15]}, "kT = 10 eV": {"value": 6.2e-14, "with_the_methods'_highest_and_lowest_ionisation_energies": [6.2e-14, 6.4e-14]}}, "on_G₀W₀'s_levels": {"G₀W₀_levels_[binding_eV,kinetic_eV,electrons,make-up]": [[11.7, 48.9, 2, "54% N 2p"], [13.9, 82.1, 4, "92% F 2p"], [14.2, 58.3, 2, "47% F 2p, 29% C 2p"], [14.4, 67.7, 4, "66% F 2p"], [14.4, 79.5, 4, "88% F 2p"], [14.9, 56.3, 4, "48% F 2p, 24% C 2p"], [15.1, 73.3, 4, "78% F 2p"], [15.2, 55.8, 2, "48% F 2p, 26% C 2p"], [15.6, 77.0, 6, "84% F 2p"], [16.6, 37.6, 2, "43% C 2p, 28% N 2p"], [17.2, 31.6, 2, "43% C 2p, 24% N 2p"], [18.3, 33.2, 2, "35% N 2p, 33% C 2p"], [22.4, 38.6, 2, "36% H 1s, 28% C 2s"], [24.2, 38.4, 2, "48% C 2s, 30% H 1s"], [29.9, 48.3, 2, "48% N 2s"], [35.2, 106.8, 6, "87% F 2s"], [35.9, 105.9, 2, "89% F 2s"], [42.4, 44.8, 6, "91% Hf 5p", "DFT's"], [74.2, 33.6, 2, "98% Hf 5s", "DFT's"], [281.1, 435.5, 4, "99% C 1s", "DFT's"], [394.0, 601.4, 2, "100% N 1s", "DFT's"], [672.8, 1012.9, 8, "100% F 1s", "DFT's"]], "BEB_cross_section_Å²": {"12 eV": 0.0168, "15 eV": 0.41, "20 eV": 3.37, "30 eV": 8.49, "50 eV": 13.7, "70 eV": 15.6, "100 eV": 16.2, "200 eV": 14.2, "500 eV": 8.99, "1000 eV": 5.62}, "its_peak": {"eV": 98, "Å²": 16.2}, "BEB_rate_coefficient_for_Maxwellian_electrons_m³_per_s": {"kT = 2 eV": 8.7e-17, "kT = 3 eV": 1.2e-15, "kT = 5 eV": 1.2e-14, "kT = 10 eV": 8.1e-14}, "agreement": "Its first level, at 11.75 eV, is 3% above ωB97M-V's vertical ionisation energy. Its peak is 17% above that on Hartree–Fock's levels, and its rate at kT = 3 eV is 46% above theirs."}, "in_ωB97M-V": {"dipole_moment_D": 5.82, "mean_polarisability_Å³": 10.4}, "atoms_in_ωB97X-D3(BJ)_Å": "Hf 0.000 0.000 0.000; F 1.819 -0.603 -0.218; F -0.609 1.335 -1.254; F -0.928 -1.536 -0.696; F -0.735 0.022 1.786; C 0.202 2.985 1.253; N 1.147 1.915 0.879; C 2.039 1.554 1.997; H -0.400 3.261 0.378; H -0.465 2.605 2.040; H 0.730 3.876 1.632; H 1.721 2.252 0.110; H 2.576 2.435 2.387; H 2.764 0.803 1.657; H 1.432 1.123 2.806", "run_times": ["ωB97X-D3(BJ) relaxations of a neutral species, with its vibrations, and its single points in four functionals and with spin–orbit coupling, and its ions at that structure, its Hartree–Fock orbitals and its dipole in small fields, in PySCF (15 atoms): 737 s on 8 vCPUs (AMD EPYC).", "ωB97X-D3(BJ) single points of a neutral and its cation, with the neutral's Hartree–Fock orbitals and G0W0 levels, in PySCF (15 atoms): 70 s on 8 vCPUs (AMD EPYC)."]}